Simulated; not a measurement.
{"formula": "RbLuO2", "space_group": "R-3m", "property": "doping limits", "method": {"name": "r²SCAN supercells of the charged native defects, at one k-point, corrected for their size, and set against HSE06's band edges", "program": "VASP 6.6.1, with our DFT code for the band edges and the permittivity, and pydefect 0.10.1 for the correction", "known_error": "Where two crystals' limits differed by 0.75 eV or more, the one with the lower value had reached the higher measured carrier density in 26 of 26 p-type pairs, mostly against three oxides, and 36 of 47 n-type ones, and in wide gaps the limits can be too hopeful by 0.7 eV or more."}, "notes": ["The limits are from vacancies of Rb, Lu and O; interstitial Rb, Lu and O; the antisites O on Rb, O on Lu, Rb on O, Lu on O, Lu on Rb and Rb on Lu. Net charges are in brackets, with any spin. With its electrons paired, each is taken at its usual charges, or, if it has none, at growing charges of both signs, up to one that is too great for it, and beyond 4 only as far as its ions' full charges lead. Unpaired electrons are tried where one of those states has a level for them. A listed state needn't be the defect's stable one anywhere in the gap, and at a high charge may include carriers that the host traps beside it. The supercell has 48 atoms, and its images lie 9.6 Å apart. There, at one mean-value k-point, away from Γ, VASP relaxed 63 defect structures with PBEsol, and then, with r²SCAN, each defect's best at each charge that it held. A relaxation stops, often at its first step in the second functional, once it is predicted to gain under 4 meV more in the first or 8 meV in the second, and that gain is counted. One that runs out of steps may have up to 50 meV left. The size correction (after Kumagai and Oba) uses a static permittivity of 9.8 to 16.7 by axis.", "A limit is the Fermi level at which the first of these native defects costs nothing, and says nothing of whether a dopant dissolves or is shallow.", "The remaining notes are on the crystal's structure and ground state.", "The gap in r²SCAN is typically 20 to 30% too narrow, by our tests."], "caution": "Some of these results are doubtful; see the notes after them.", "values": {"host_band_gap_eV": 5.02, "p_type_limit_above_valence_band_eV": 0.23, "n_type_limit_below_conduction_band_eV": 1.47, "growth_for_these_limits": "the best for each doping"}, "structure": {"cell": {"a": 3.4, "c": 19.464}, "sites": [["Rb", "3a", 0, 0, 0], ["Lu", "3b", 0, 0, 0.5], ["O", "6c", 0, 0, 0.2246]], "relaxed_in": "r²SCAN", "starting_structure": "a measured one from the Crystallography Open Database"}, "ground_state": {"method": "r²SCAN", "program": "our DFT code", "energy_above_hull_meV_per_atom": 0, "magnetic_order": "none"}, "notes_on_the_results": {"notes": ["Aligned by the mean electrostatic potential, HSE06's valence-band top lies 0.94 eV below r²SCAN's, and its conduction-band bottom 0.29 eV above r²SCAN's, whose gap is 3.78 eV with the supercell's settings. The chemical potentials are bounded by the crystal's competing phases, calculated in our DFT code with r²SCAN at 0 K, and by O₂ at 1000 K and 1 bar, with free energies from CODATA and the NIST-JANAF tables. Any lower form of its own formula is ignored.", "p-type limit: 0.23 eV, counted from the valence-band top into the gap. With the Fermi level there, the O vacancy (2+) costs nothing. This is in the growth that favours p-type doping most, with chemical potentials, counted from the elements at 0 K, of −1.15 eV for Rb, −8.44 eV for Lu and −1.10 eV for O, in equilibrium with O₂ gas at 1000 K and 1 bar and solid Rb₂O₂ from the Materials Project.", "In that growth, with the Fermi level at the valence-band top, the formation energies, in the order in which the donors would pin it, are −0.46 eV for the O vacancy (2+), 0.77 eV for Lu on Rb (2+), 1.60 eV for Rb on O (3+), 3.47 eV for interstitial Lu (3+), 7.33 eV for Lu on O (5+), 7.12 eV for Lu on O (4+, spin 1/2), 2.04 eV for the O vacancy (+, spin 1/2), 5.95 eV for Rb on O (2+, spin 1/2), 9.53 eV for Lu on O (3+), 3.88 eV for interstitial Rb (+), 5.12 eV for Lu on Rb (+, spin 1/2), 5.31 eV for O on Lu (+), 13.18 eV for Lu on O (2+, spin 1/2) and 17.32 eV for Lu on O (+, spin 1). Where a defect costs more at a greater charge, by these energies it never takes that charge with the Fermi level in the gap. Around the O vacancy (2+), its 3 nearest Lu (at first 2.26 Å away) move about 0.25 Å outwards.", "n-type limit: 1.47 eV, counted from the conduction-band bottom into the gap. With the Fermi level there, the Rb vacancy (−) costs nothing. This is in the growth that favours n-type doping most, with chemical potentials, counted from the elements at 0 K, of 0.00 eV for Rb, −3.24 eV for Lu and −4.27 eV for O, in equilibrium with elemental Rb and solid Lu₂O₃ from the Materials Project.", "In that growth, with the Fermi level at the conduction-band bottom, the formation energies, in the order in which the acceptors would pin it, are −1.47 eV for the Rb vacancy (−), −1.06 eV for the Lu vacancy (3−), −0.25 eV for Rb on Lu (2−), 0.23 eV for O on Rb (3−), 2.25 eV for O on Lu (5−), 1.54 eV for O on Rb (2−, spin 1/2), 3.17 eV for O on Lu (4−, spin 1/2), 1.76 eV for interstitial O (2−), 3.63 eV for O on Lu (3−), 6.78 eV for O on Lu (2−, spin 1/2), 3.42 eV for Rb on Lu (−, spin 1/2), 3.45 eV for O on Rb (−), 3.63 eV for interstitial O (−, spin 1/2), 14.75 eV for Lu on O (3−), 14.33 eV for Lu on O (2−, spin 1/2), 10.27 eV for O on Lu (−, spin 1) and 12.97 eV for Lu on O (−). Where a defect costs more at a greater charge, by these energies it never takes that charge with the Fermi level in the gap. Around the Rb vacancy (−), its 6 nearest O (at first 2.89 Å away) move about 0.05 Å outwards, and its 6 nearest Rb (at first 3.40 Å away) move about 0.15 Å inwards.", "HSE06 often falls short in a gap this wide. DD-RSH-CAM, a hybrid whose exact exchange follows the crystal's screening in r²SCAN, puts the band edges 6.7 eV apart, by our DFT code and without spin–orbit coupling. In oxides that is often 0.5 eV or more too wide. With its edges in place of HSE06's, the same defects would give a p-type limit of 1.42 eV and an n-type limit of 1.98 eV. In our tests on four oxides and nitrides, published n-type limits lay within about 0.2 eV of DD-RSH-CAM's, and three p-type ones between the two hybrids'.", "O on Rb (+), O on Lu (3+), O on Lu (2+) and the Lu vacancy (2−) are left out, since each doesn't hold that charge here, and takes electrons from the valence band or from distant atoms. Rb on O (+) and Rb on O (−) are left out, since each doesn't hold that charge here, and gives electrons to the conduction band or to distant atoms. Whether a defect holds a charge was tested only in PBEsol or r²SCAN, so a state that is left out might be held with the Fermi level between r²SCAN's band edge and HSE06's. The p-type limit lies beyond r²SCAN's own band edge, so such a state could pin the Fermi level sooner. One of the runs for O on Lu (3−) gave no usable energy, so a cheaper form may have been missed. A hole or an electron in a wide orbital that is made of a band's own states is taken to move with that band's edge from r²SCAN to HSE06. The formation energies above include that change, which is 0.29 eV for Rb on O (2+, spin 1/2) and 0.59 eV for Lu on O (−).", "Another form of this crystal is 2 meV per atom lower, so this one may be unstable to a distortion that this supercell can't hold."]}, "run_times": {"this_property": ["Our DFT code, r²SCAN single point (4 atoms, 196 k-points): 6 s on 4 vCPUs (Intel Xeon).", "Our DFT code, HSE06 single point with band energies (4 atoms, 100 k-points, bands at 1 k-point): 11 s on 16 vCPUs (Intel Xeon).", "Our DFT code, r²SCAN single point with band energies (4 atoms, 432 k-points, bands at 4 k-points): 5 s on 4 vCPUs (Intel Xeon).", "Our DFT code, r²SCAN DFPT Γ-point phonons, permittivity and Born charges with their ground state (4 atoms, 196 k-points, further k-points of its own for the field's response): 21 s on 4 vCPUs (AMD EPYC).", "pydefect, finite-size charge corrections, 97 runs: 1 to 3 s each on 4 vCPUs, summing to 3.3 min.", "Our DFT code, r²SCAN DFPT permittivity and Born charges with their ground state (4 atoms, 196 k-points, further k-points of its own for the field's response): 10 s on 4 vCPUs (AMD EPYC).", "Our DFT code, RPA@r²SCAN dielectric matrix at one q-point with its ground state (4 atoms, 16 k-points, 583 empty bands, 150 eV screening cutoff): 5 s on 4 vCPUs (Intel Xeon).", "Our DFT code, DD-RSH-CAM single point (4 atoms, 100 k-points): 15 s on 16 vCPUs (Intel Xeon).", "Our DFT code, DD-RSH-CAM's screened stand-in single point with band energies (4 atoms, 100 k-points, bands at 1 k-point): 11 s on 16 vCPUs (AMD EPYC).", "Its runs, timed or not, include those on the perfect crystal, and any on an element, but not those behind its hull of competing phases."]}}